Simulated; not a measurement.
{"formula": "Cs3O(NO2)", "space_group": "I4cm", "property": "orbital make-up of the electronic states", "method": {"name": "r²SCAN, with Löwdin's projections of the states", "program": "our DFT code", "known_error": "In our tests on 61 crystals, our DFT code and VASP agreed within 0.05 eV on a centre and 1 point on a share nine times in ten, but another choice of orbitals often changes a share by 10 to 60% of itself, and typically moves a centre by 0.1 eV, or by 0.3 for an early metal's d and 0.7 for a metal's p."}, "notes": ["Our DFT code projects the states on free atoms' orbitals, made orthogonal by Löwdin's method, and our own script averages over energy, so counts and shares are approximate.", "A shell's centre is the mean energy of the middle 80% of its filled states, over all its element's atoms, and its marks are the means around their 10% and 90% points. Its count includes its share of the bonds, so a formally empty shell has one too.", "Energies are from the valence-band top, and states are counted down to −12 eV, or −17 for Cs 5p. A shell may have gaps between its marks, so its centre is a mean and needn't be a level. Weight in a distant band can pull a mark far out, and the centre too.", "The shares of the highest filled and the lowest empty state are means over any states that are degenerate with them. Those within 0.3 eV can differ, since a flatter band nearby can outweigh that state.", "The rest of the states lies in shells that aren't named, such as most elements' outer s, or in no orbital, as between the atoms. Most metals' empty p shells aren't projected on, so their neighbours' counts and shares take in part of that weight.", "The empty d shell of Cs isn't projected on, so the other atoms' shares take in part of that weight.", "These states are calculated without spin–orbit coupling, which would split Cs 5p."], "caution": "Some of these results are doubtful; see the notes after them.", "values": {"filled_shells": {"Cs 5p": {"electrons_per_atom": 5.9, "centre_eV": -9.29, "lower_mark_eV": -10.1, "upper_mark_eV": -8.7}, "N 2p": {"electrons_per_atom": 2.5, "centre_eV": -8.75, "lower_mark_eV": -10.2, "upper_mark_eV": -3.4}, "O 2p": {"electrons_per_atom": 4.6, "centre_eV": -3.9, "lower_mark_eV": -9.7, "upper_mark_eV": -0.3}}, "shares_within_0.3_eV_of_the_valence_band_top_percent": {"O 2p": 90, "the rest": 10}, "shares_within_0.3_eV_of_the_conduction_band_bottom_percent": {"N 2p": 47, "O 2p": 47, "the rest": 6}, "shares_of_the_highest_filled_state_percent": {"O 2p": 92, "the rest": 8}, "shares_of_the_lowest_empty_state_percent": {"N 2p": 48, "O 2p": 45, "the rest": 6}}, "structure": {"cell": {"a": 7.855, "c": 11.881}, "sites": [["Cs", "4a", 0, 0, 0], ["Cs", "8c", 0.1822, 0.6822, 0.2405], ["N", "4b", 0.5, 0, 0.4717], ["O", "4a", 0, 0, 0.2691], ["O", "8c", 0.096, 0.596, 0.5283]], "relaxed_in": "r²SCAN", "starting_structure": "a calculated one from the Open Quantum Materials Database"}, "ground_state": {"method": "r²SCAN", "program": "our DFT code", "energy_above_hull_meV_per_atom": 11, "magnetic_order": "none"}, "notes_on_the_results": {"notes": ["What a shell has below the lowest energy that is counted, as in the 2s bands of N, O and F, is left out, so its count can be short. That limit may run through a band here, so the marks and centres of N 2p may depend on it.", "The highest energy at which Cs 5p holds most of the states is −8.58 eV, and the next band begins 3.40 eV above that.", "The remaining notes are on the crystal's structure and ground state.", "In r²SCAN, a gap as narrow as this crystal's is often half the real one, or less."]}, "run_times": {"this_property": ["Our DFT code, r²SCAN single point with density of states (14 atoms, 5×5×5 k-mesh, 10×10×10 k-mesh for the density of states): 55 s on 16 vCPUs (Intel Xeon)."]}}